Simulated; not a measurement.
{"formula": "InGaAlSb3", "space_group": "Imm2", "property": "piezoelectric response", "method": {"name": "r²SCAN+rVV10, from the Berry phases and stresses of strained cells, the Born charges and the vibrations at Γ, at 0 K, with the response to a field in r²SCAN", "program": "dft", "known_error": "In our tests of r²SCAN on three crystals like wurtzite, d₃₃ was 2 to 20% from the measured one, and a soft crystal's coefficients, or those whose electrons' and atoms' parts largely cancel, can be much further off."}, "notes": ["The coefficients are the independent ones of one domain, in Voigt's notation, with x along a and y in the plane of a and b. e is for a held strain, and d for a free crystal.", "The values leave out spin–orbit coupling.", "The remaining notes are on the crystal's structure and ground state.", "Without spin–orbit coupling, a narrow gap in r²SCAN+rVV10 of a compound of Sb, Te, Hg or Tl can be too wide as well as too narrow.", "With spin–orbit coupling a gap in r²SCAN+rVV10 is usually too narrow, so it needn't be nearer the real one than the gap without."], "caution": "Some of these results are doubtful; see the notes after them.", "values": {"largest_longitudinal_e_C_per_m2": 0.16, "largest_longitudinal_d_pC_per_N": 2.2, "largest_shear_d_pC_per_N": 3.9, "size_of_hydrostatic_d_pC_per_N": 0.0, "largest_longitudinal_g_mV_m_per_N": 16.8, "largest_thickness_coupling_k2_percent": 0.2, "largest_shear_thickness_coupling_k2_percent": 0.4, "largest_clamped_film_e31f_C_per_m2": 0.14, "largest_harvesting_figure_GPa": 0.1, "e_C_per_m2": {"e15": -0.14, "e24": 0.12, "e31": -0.13, "e32": 0.14, "e33": 0.0}, "d_pC_per_N": {"d15": -3.9, "d24": 3.4, "d31": -1.8, "d32": 1.8, "d33": 0.0}, "elastic_constants_GPa": {"C11": 96.4, "C12": 21.9, "C13": 39.1, "C22": 97.1, "C23": 40.1, "C33": 79.9, "C44": 36.6, "C55": 36.7, "C66": 19.9}}, "structure": {"cell": {"a": 4.417, "b": 4.424, "c": 18.834}, "sites": [["In", "2a", 0, 0, 0], ["Ga", "2a", 0, 0, 0.3305], ["Al", "2a", 0, 0, 0.6705], ["Sb", "2b", 0, 0.5, 0.2509], ["Sb", "2b", 0, 0.5, 0.5911], ["Sb", "2b", 0, 0.5, 0.9095]], "relaxed_in": "r²SCAN+rVV10", "starting_structure": "a calculated one from the Materials Project"}, "ground_state": {"method": "r²SCAN+rVV10", "program": "dft", "energy_above_hull_meV_per_atom": 13, "magnetic_order": "none"}, "notes_on_the_results": {"notes": ["The longitudinal e is largest in size along (x, y, z) = (0.82, 0.00, 0.57), at −0.16 C/m². Of that, −0.74 comes from the electrons with the atoms held, and +0.58 from the atoms' shifts.", "A plate's most nearly longitudinal thickness vibration has a coupling k² of up to 0.2%, with the plate's normal along (x, y, z) = (0.82, 0.00, 0.58). Along it, the static permittivity with the cell held is 14.7, and the stiffness against stretching is 102 GPa. A shear thickness vibration's k² is up to 0.4%, with the normal along a. Its motion is along (x, y, z) = (0.00, 0.00, 1.00), with an e of 0.14 C/m² in size and a stiffness at zero field of 36.7 GPa. The static permittivity along that normal is 14.7.", "In a film that its substrate holds in the plane, the transverse coefficient e₃₁,f, which is the charge on its faces for a stretch in the plane, is up to 0.14 C/m² in size, with the film's normal along c. With that normal, e₃₁,f is +0.14 C/m² for a stretch along (x, y, z) = (0.00, 1.00, 0.00), against −0.13 for one across that. Of the +0.14, +0.64 comes from the electrons with the atoms held, and −0.50 from the atoms' shifts. The harvesting figure e₃₁,f²/ε is up to 0.1 GPa, with the normal along c, where the film's relative permittivity is 14.6.", "In size, the largest longitudinal d is 2.2 pC/N, along (x, y, z) = (0.82, 0.00, 0.58). The largest voltage coefficient g of a plate with electrodes on its faces, which is d over the free crystal's permittivity, both along its normal, is 16.8 mV m/N, along (x, y, z) = (0.81, 0.00, 0.58). The largest shear coefficient of any cut is 3.9 pC/N in size, with the field along a, and the shear in a plane that contains the field. The hydrostatic coefficient, which is the polarisation that an equal pressure on all sides gives, is 0.0 pC/N in size. For a field along the polar axis, in whichever sense gives the larger result, the least of the three principal strain coefficients is −1.8 pC/N.", "The electrons' and the atoms' parts largely cancel, so e and the figures that follow from it are rough."]}, "run_times": {"this_property": ["r²SCAN+rVV10 finite-difference Γ-point phonons with their ground state (6 atoms, 200 k-points): 62 s on 16 vCPUs (AMD EPYC).", "r²SCAN DFPT permittivity and Born charges with their ground state (6 atoms, 200 k-points, 200-point k-mesh for the density and further k-points of its own for the field's response): 41 s on 16 vCPUs (AMD EPYC).", "r²SCAN+rVV10 single point with Berry-phase polarisation, 7 runs (6 atoms, 10×10×10 k-mesh): 35 to 66 s each on 16 vCPUs (AMD EPYC), summing to 6.2 min.", "Together these used 2.1 vCPU-hours."]}}